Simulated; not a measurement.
{"formula": "NaLaSeS", "space_group": "R3m", "property": "spin–orbit splittings at the band edges", "method": {"name": "r²SCAN with spin–orbit coupling", "program": "dft", "known_error": "In our tests on 11 semiconductors with no atom heavier than tellurium, r²SCAN's split-off energies were typically 5% under the measured ones (in Carrier and Wei, arXiv:cond-mat/0403409), while its gaps are usually too narrow, and its spin splittings have had only one test against measurement (Sakano et al., arXiv:1205.3005)."}, "notes": ["The bands, and so the gap, were made self-consistent with spin–orbit coupling, with no atom moved.", "Coordinates of k are in the reciprocal axes of the conventional cell.", "The remaining notes are on the crystal's structure and ground state.", "The gap in r²SCAN+rVV10 is typically 20 to 30% too narrow, by our tests."], "values": {"r²SCAN_gap_without_the_coupling_eV": 2.67, "r²SCAN_gap_with_the_coupling_eV": 2.6, "valence_top_at": "near k = (0.06, 0.06, 0)", "conduction_bottom_at": "zone-boundary point k = (0, 0.5, 1)", "valence_spin_splitting_meV": 35, "valence_spin_splitting_coefficient_α_eV_Å": "under 0.05", "conduction_spin_splitting_meV": 0, "conduction_spin_splitting_coefficient_α_eV_Å": "under 0.05"}, "structure": {"cell": {"a": 4.279, "c": 20.08}, "sites": [["Na", "3a", 0, 0, 0], ["La", "3a", 0, 0, 0.4949], ["Se", "3a", 0, 0, 0.2469], ["S", "3a", 0, 0, 0.7532]], "relaxed_in": "r²SCAN+rVV10", "starting_structure": "a calculated one from the Alexandria database"}, "ground_state": {"method": "r²SCAN+rVV10", "program": "dft", "energy_above_hull_meV_per_atom": 4, "magnetic_order": "none"}, "notes_on_the_results": {"notes": ["Without the coupling, neither edge is a threefold level that lies clear of the other bands, so no split-off energy is given.", "Spins at the valence edge: the band's two branches lie 35 meV apart. The edge lies 0.163 Å⁻¹ from Γ, where time reversal makes them meet, and 3.9 meV higher than the band there. Near Γ they have no splitting that is linear in k, or one with a coefficient under 0.05 eV Å.", "Spins at the conduction edge: the band's two branches lie within 1 meV of each other. Near the zone-boundary point k = (0, 0.5, 1) they have no splitting that is linear in k, or one with a coefficient under 0.05 eV Å. The fit gives about 0.034, which is too small to be resolved here."]}, "run_times": {"this_property": ["r²SCAN single point, 2 runs (4 atoms): 5 s (108 k-points) and 8 s (392 k-points) on 4 vCPUs (Intel Xeon).", "r²SCAN single point with band energies, 3 runs (4 atoms, 108 k-points): from 7 s (bands at 15 k-points) to 8 s (bands at 30 k-points) on 4 vCPUs (Intel Xeon), summing to 23 s.", "r²SCAN+SOC single point with band energies (4 atoms, 108 k-points, with a search for the band edges over many further k-points): 4 s on 16 vCPUs (AMD EPYC).", "Together these used 3.5 vCPU-minutes."]}}